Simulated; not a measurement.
{"material": "amorphous SiO₂/largely crystalline HfO₂ with an oxide layer of 50% Gd and 50% Ge", "family": "dipole layers between amorphous silica and largely crystalline hafnia", "design": {"dopant": "Ge", "codopant": "Gd", "share": 50}, "added_cations_1e14_per_cm2": {"Gd": 3.63, "Ge": 3.63}, "method": "Learned potentials made this structure. NEP89 quenched the two films, and PET-MAD relaxed them, and then, with every mass set to 25 u, melted the middle of the stack at 5000 K, held it at 3200 K for 4.5 ps, cooled it to 1400 K in 9 ps and then to 100 K, and relaxed it. r²SCAN in VASP at 420 eV (PAW, Γ point, dipole correction) then relaxed it for up to 12 steps, towards 0.12 eV/Å. Atoms tagged 0 stayed where the potentials put them, and those tagged 2 moved as one body. A threshold shift is the vacuum step of a blank, which is the same stack with a layer of HfO₂, less this stack's. The learned potential is poor for open 4f shells, so it melted Y in place of Gd, and only the DFT relaxation tells the two apart. There Gd is trivalent, with its 4f electrons held in the core, so their levels are left out of the gap. Our DFT code has no PAW file of Eu, Gd or Yb with 4f in the core, so VASP calculated these cells. The undoped ones are our DFT code's.", "check_against_measurements": "This method missed its check: for six elements, differences between mean shifts were 0.32 V off, where 0.25 was allowed and predicting no change gives 0.44. That supports a large change's direction, and not its size. The other quantities are unchecked. Measured with Gd alone, in other stacks: about −0.35 V from a cap of unknown dose, though +0.11 V without the gate's silicon overlayer (Caraveo-Frescas et al., Applied Physics Letters, 2012). No measured shift was compared for Ge.", "limits": "There is no silicon channel, gate metal or fixed charge, and the layer was put at the interface by hand. The potentials have no explicit long-range electrostatics. PET-MAD's energies favour large dipoles more than r²SCAN's do, so it probably exaggerates differences between layers. The slab's free faces can set its gap. The melt's height is fixed by an assumed volume for each oxide, which the added thickness mostly repeats.", "note": "This is one small glass. Its step scatters from glass to glass by 0.6 to 1.2 V, depending on the layer, so only the mean of many is a prediction. A state's shares are of its weight inside VASP's PAW spheres, and another division would give other shares.", "zero_of_the_shifts": "The blank only adds HfO₂ to HfO₂, which should shift nothing, yet its vacuum step lies 0.26 ± 0.05 V from that of the stack with no layer, for an unknown cause. So the zero of these shifts is unsure by about that much, and those from the blank were mostly more negative than the measured ones.", "threshold_shift_of_all_cells_V": {"mean": -0.28, "standard_error": 0.069, "cells": 125, "mean_from_the_stack_with_no_layer": -0.024}, "r2SCAN": {"vacuum_step_hafnia_less_silica_eV": -0.734, "slab_gap_eV": 3.362, "highest_filled_state_shares": {"Si": 0.0, "O": 0.92, "Hf": 0.08, "Ge": 0.0, "Gd": 0.0}, "lowest_empty_state_shares": {"Si": 0.0, "O": 0.14, "Hf": 0.86, "Ge": 0.0, "Gd": 0.0}, "threshold_shift_V": -0.427, "largest_force_left_eV_per_angstrom": 0.143, "dopants": {"Gd": {"effective_coordination_number": 5.46, "oxygen_bond_angstrom": 2.269, "share_of_its_oxygens_on_Si": 0.4, "share_of_its_oxygens_on_Hf": 0.65}, "Ge": {"effective_coordination_number": 4.41, "oxygen_bond_angstrom": 1.801, "share_of_its_oxygens_on_Si": 0.29, "share_of_its_oxygens_on_Hf": 0.59}}, "Si_O_Si_bridges": 41, "oxygens_on_one_Si": 14, "O_O_bonds": 0}, "structure_from_the_learned_potentials": {"cell_angstrom": [10.5, 10.5, 30.0], "elements": "Si Si O O Si O Si O Si Si O O O O O O Si O O Si O O Si O O O O O Si O O O O Si O O Si Si O O Si O Si Si O O Si Si O O O O O O Si O O O O O O O Si O O Si O Si Si O O Si O O O O O O Hf O Hf O O O Hf O O O O O O O Hf O O Hf O O O Hf O Hf Hf Hf Hf O Hf O Hf Hf O Hf O O O O O Hf O O Hf Hf O O Hf Hf O O O O O O O O O Hf Hf O O O Hf O Hf Hf Ge Gd Gd Ge O O O O Ge O Gd O Gd O O Ge O O O O O O", "tags": "0101000011100001110111100100111111100110000111000101011000111001111011102221111221112111112212221111212212212112212121122121211112111222112111121111111111111111111111", "positions_angstrom": [[4.026, 0.804, 6.387], [8.724, 4.801, 10.68], [7.85, 9.579, 5.541], [9.073, 5.22, 12.189], [6.425, 9.243, 6.298], [7.815, 1.216, 8.754], [9.622, 6.257, 6.216], [5.628, 2.714, 9.034], [4.808, 7.803, 11.046], [2.622, 3.842, 11.998], [2.148, 5.415, 12.031], [0.784, 2.546, 5.696], [5.471, 4.987, 5.747], [0.204, 5.222, 5.515], [9.85, 6.064, 7.834], [6.046, 7.67, 10.016], [6.97, 2.165, 9.805], [1.893, 9.738, 9.562], [6.724, 6.075, 7.808], [6.595, 6.28, 9.392], [10.145, 4.426, 9.88], [3.632, 3.747, 10.67], [8.712, 6.118, 13.544], [9.876, 7.841, 5.869], [8.093, 5.905, 5.706], [4.062, 9.241, 11.028], [2.8, 4.302, 5.635], [1.184, 4.244, 7.708], [5.952, 7.174, 13.947], [7.671, 10.028, 12.879], [1.439, 6.233, 9.528], [2.053, 1.879, 9.584], [9.496, 5.404, 14.728], [4.642, 3.985, 9.4], [5.681, 5.09, 9.96], [3.598, 0.368, 7.92], [8.024, 10.09, 8.664], [2.215, 6.555, 10.916], [6.542, 8.397, 18.11], [4.524, 2.376, 6.23], [1.084, 0.961, 5.999], [5.212, 10.276, 5.914], [9.383, 9.387, 6.11], [8.044, 0.178, 11.469], [5.144, 7.448, 12.585], [3.264, 3.432, 13.467], [1.238, 4.073, 6.096], [2.177, 0.593, 8.709], [4.113, 4.438, 7.888], [6.497, 0.704, 18.015], [6.049, 7.687, 5.9], [3.735, 6.754, 10.444], [2.629, 0.649, 5.518], [9.437, 0.931, 11.507], [5.028, 2.783, 16.238], [6.734, 9.429, 7.9], [9.28, 9.691, 7.716], [1.032, 0.646, 7.586], [7.954, 3.396, 10.354], [1.279, 3.002, 11.981], [1.721, 7.983, 11.5], [10.432, 10.447, 5.417], [4.257, 4.004, 6.33], [6.005, 3.954, 15.605], [6.78, 1.199, 11.088], [2.434, 9.384, 11.029], [7.082, 6.055, 13.611], [0.467, 5.274, 8.728], [2.442, 2.88, 14.772], [8.129, 9.604, 10.198], [1.98, 10.475, 12.107], [6.55, 6.152, 6.213], [5.475, 9.767, 23.771], [7.94, 8.348, 22.428], [2.925, 9.891, 23.884], [1.284, 2.916, 20.15], [8.184, 9.987, 15.896], [0.186, 1.187, 21.877], [2.506, 2.98, 18.467], [10.448, 9.918, 23.927], [9.776, 1.344, 23.574], [2.66, 8.468, 14.468], [0.215, 8.145, 21.838], [1.09, 3.62, 15.18], [9.543, 4.682, 23.441], [7.618, 6.443, 16.374], [9.34, 9.87, 20.152], [9.098, 7.703, 13.568], [9.226, 2.864, 19.865], [9.358, 6.447, 19.954], [3.036, 6.548, 23.812], [7.964, 4.496, 22.257], [5.178, 1.385, 19.57], [0.54, 3.007, 23.721], [8.409, 6.374, 23.902], [6.696, 9.952, 22.201], [3.407, 3.136, 16.104], [5.305, 1.38, 15.546], [5.321, 5.036, 21.736], [10.113, 4.355, 16.238], [5.504, 1.292, 21.965], [5.264, 8.306, 19.705], [4.179, 8.23, 23.322], [1.869, 3.003, 22.195], [7.947, 9.848, 18.649], [2.692, 8.257, 21.908], [1.581, 9.954, 22.278], [6.449, 3.052, 19.974], [4.231, 1.044, 23.575], [10.389, 1.207, 19.775], [1.39, 9.616, 16.493], [9.602, 8.023, 23.479], [0.349, 6.434, 23.783], [5.406, 8.289, 21.711], [2.77, 4.795, 21.967], [9.175, 8.23, 18.172], [5.757, 1.734, 24.583], [5.108, 4.589, 19.701], [3.613, 1.276, 18.153], [8.627, 2.954, 24.283], [6.905, 6.322, 22.384], [10.28, 4.592, 19.692], [8.015, 0.864, 22.853], [0.202, 4.742, 21.804], [4.299, 4.931, 23.476], [7.847, 6.599, 18.434], [6.004, 5.49, 18.022], [4.109, 9.945, 19.703], [6.724, 6.641, 20.215], [3.456, 3.008, 23.645], [1.351, 10.122, 20.16], [1.742, 8.163, 18.667], [8.852, 4.798, 18.063], [5.528, 6.76, 23.758], [2.709, 1.139, 22.053], [1.663, 6.458, 22.214], [1.562, 10.054, 13.958], [10.128, 10.055, 14.274], [5.988, 4.287, 24.263], [3.874, 2.936, 20.074], [2.476, 10.141, 18.381], [4.005, 6.831, 19.564], [0.002, 8.145, 19.727], [6.817, 2.801, 23.343], [6.122, 5.592, 16.224], [0.176, 2.22, 10.475], [5.832, 9.947, 16.199], [8.416, 9.214, 14.249], [2.361, 6.602, 16.802], [1.103, 1.284, 18.078], [1.352, 6.174, 19.985], [3.88, 9.049, 17.072], [2.555, 8.237, 16.188], [3.332, 4.812, 18.5], [10.133, 0.755, 16.226], [9.088, 0.917, 18.157], [7.723, 2.786, 18.116], [0.841, 4.245, 17.954], [6.588, 8.536, 14.565], [2.546, 6.453, 18.622], [5.045, 6.552, 15.179], [5.367, 2.963, 17.828], [6.632, 10.082, 20.213], [8.077, 6.084, 9.993], [2.016, 1.289, 14.754], [9.101, 2.708, 16.236]]}, "structure_after_r2SCAN": {"cell_angstrom": [10.5, 10.5, 30.0], "elements": "Si Si O O Si O Si O Si Si O O O O O O Si O O Si O O Si O O O O O Si O O O O Si O O Si Si O O Si O Si Si O O Si Si O O O O O O Si O O O O O O O Si O O Si O Si Si O O Si O O O O O O Hf O Hf O O O Hf O O O O O O O Hf O O Hf O O O Hf O Hf Hf Hf Hf O Hf O Hf Hf O Hf O O O O O Hf O O Hf Hf O O Hf Hf O O O O O O O O O Hf Hf O O O Hf O Hf Hf Ge Gd Gd Ge O O O O Ge O Gd O Gd O O Ge O O O O O O", "tags": "0101000011100001110111100100111111100110000111000101011000111001111011102221111221112111112212221111212212212112212121122121211112111222112111121111111111111111111111", "positions_angstrom": [[4.026, 0.804, 6.387], [8.718, 4.724, 10.619], [7.85, 9.579, 5.541], [9.176, 5.066, 12.103], [6.425, 9.243, 6.298], [7.815, 1.216, 8.754], [9.622, 6.257, 6.216], [5.628, 2.714, 9.034], [4.824, 7.771, 10.983], [2.609, 3.83, 11.968], [2.318, 5.445, 12.113], [0.784, 2.546, 5.696], [5.471, 4.987, 5.747], [0.204, 5.222, 5.515], [9.85, 6.064, 7.834], [6.053, 7.678, 9.944], [6.939, 2.124, 9.814], [1.928, 9.725, 9.559], [6.724, 6.075, 7.808], [6.597, 6.263, 9.387], [10.072, 4.337, 9.742], [3.615, 3.739, 10.644], [8.794, 5.94, 13.441], [9.876, 7.841, 5.869], [8.093, 5.905, 5.706], [4.114, 9.227, 11.05], [2.8, 4.302, 5.635], [1.184, 4.244, 7.708], [6.014, 6.921, 13.814], [7.632, 9.906, 12.859], [1.351, 6.191, 9.66], [2.075, 1.87, 9.596], [9.679, 5.302, 14.599], [4.636, 3.98, 9.394], [5.657, 5.096, 9.965], [3.598, 0.368, 7.92], [8.024, 10.09, 8.664], [2.236, 6.56, 10.971], [6.61, 8.04, 17.876], [4.524, 2.376, 6.23], [1.084, 0.961, 5.999], [5.212, 10.276, 5.914], [9.383, 9.387, 6.11], [8.012, 0.136, 11.489], [5.218, 7.261, 12.462], [3.2, 3.2, 13.377], [1.238, 4.073, 6.096], [2.177, 0.593, 8.709], [4.113, 4.438, 7.888], [6.52, 0.381, 17.827], [6.049, 7.687, 5.9], [3.693, 6.805, 10.336], [2.629, 0.649, 5.518], [9.375, 0.937, 11.599], [4.988, 2.489, 16.053], [6.734, 9.429, 7.9], [9.28, 9.691, 7.716], [1.032, 0.646, 7.586], [7.899, 3.345, 10.37], [1.176, 3.165, 11.872], [1.764, 8.006, 11.56], [10.432, 10.447, 5.417], [4.257, 4.004, 6.33], [5.905, 3.677, 15.384], [6.731, 1.128, 11.072], [2.488, 9.4, 11.026], [7.157, 5.812, 13.486], [0.467, 5.274, 8.728], [2.381, 2.573, 14.647], [8.161, 9.598, 10.192], [2.038, 10.48, 12.112], [6.55, 6.152, 6.213], [5.509, 9.387, 23.527], [7.974, 7.968, 22.184], [2.959, 9.511, 23.64], [1.318, 2.547, 19.925], [8.241, 9.734, 15.816], [0.222, 0.808, 21.641], [2.543, 2.603, 18.243], [10.482, 9.538, 23.683], [9.81, 0.964, 23.33], [2.817, 8.171, 14.261], [0.25, 7.778, 21.607], [0.988, 3.227, 15.066], [9.577, 4.301, 23.197], [7.698, 6.007, 16.201], [9.393, 9.521, 19.866], [9.112, 7.532, 13.384], [9.276, 2.514, 19.676], [9.399, 6.102, 19.773], [3.07, 6.168, 23.568], [7.998, 4.116, 22.013], [5.189, 0.995, 19.382], [0.574, 2.627, 23.477], [8.443, 5.994, 23.658], [6.73, 9.572, 21.957], [3.35, 2.819, 15.98], [5.256, 1.109, 15.314], [5.359, 4.666, 21.495], [10.072, 4.13, 16.098], [5.538, 0.912, 21.721], [5.336, 7.948, 19.472], [4.213, 7.85, 23.078], [1.903, 2.623, 21.951], [8.021, 9.511, 18.352], [2.726, 7.877, 21.664], [1.615, 9.574, 22.034], [6.444, 2.673, 19.795], [4.265, 0.664, 23.331], [10.431, 0.859, 19.548], [1.49, 9.267, 16.23], [9.636, 7.643, 23.235], [0.383, 6.054, 23.539], [5.426, 7.942, 21.477], [2.804, 4.415, 21.723], [9.221, 7.849, 17.956], [5.791, 1.354, 24.339], [5.104, 4.189, 19.492], [3.652, 0.892, 17.946], [8.661, 2.574, 24.039], [6.939, 5.942, 22.14], [10.327, 4.237, 19.5], [8.049, 0.484, 22.609], [0.25, 4.366, 21.576], [4.333, 4.551, 23.232], [7.893, 6.266, 18.263], [6.043, 5.14, 17.858], [4.154, 9.57, 19.479], [6.776, 6.333, 20.012], [3.49, 2.628, 23.401], [1.388, 9.75, 19.928], [1.745, 7.794, 18.421], [8.914, 4.484, 17.917], [5.562, 6.38, 23.514], [2.743, 0.759, 21.809], [1.697, 6.078, 21.97], [1.598, 9.716, 13.864], [10.161, 9.797, 14.113], [6.022, 3.907, 24.019], [3.891, 2.542, 19.857], [2.517, 9.763, 18.171], [4.047, 6.505, 19.31], [0.03, 7.79, 19.507], [6.851, 2.421, 23.099], [6.133, 5.275, 16.06], [0.128, 2.154, 10.441], [5.793, 9.679, 16.033], [8.444, 9.005, 14.146], [2.406, 6.216, 16.572], [1.156, 0.916, 17.862], [1.385, 5.814, 19.768], [3.925, 8.642, 16.925], [2.634, 7.854, 15.968], [3.338, 4.439, 18.336], [10.204, 0.652, 15.975], [9.13, 0.63, 17.938], [7.736, 2.465, 17.944], [0.86, 3.875, 17.746], [6.667, 8.26, 14.46], [2.578, 6.092, 18.402], [5.091, 6.302, 15.034], [5.344, 2.645, 17.637], [6.71, 9.68, 19.964], [8.063, 6.04, 10.008], [2.002, 0.973, 14.652], [9.016, 2.519, 16.02]]}, "run_times": ["melt and quench of 2 cells with the learned potential PET-MAD, 64 runs (166 atoms): 2,104 to 4,694 s each on 4 vCPUs (AMD EPYC, Intel Xeon).", "r²SCAN relaxation in VASP, 128 runs (166 atoms): 551 to 18,823 s each on 16 vCPUs (AMD EPYC, Intel Xeon).", "HSE06 single point in VASP, 4 runs (166 atoms): 1,430 to 2,333 s each on 16 vCPUs (AMD EPYC, Intel Xeon)."]}